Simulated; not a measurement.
{"formula": "Ta3Nb7", "space_group": "C2/m", "property": "Bader charges", "method": {"name": "r²SCAN, with Bader's analysis of the density", "program": "our DFT code", "known_error": "In our tests on over 100 crystals, our DFT code's and VASP's mean charges of an element differed by 0.01 e in the median, and by about 0.3 e at most, in perchlorates, where our DFT code's match a calculation with all the electrons."}, "notes": ["A Bader charge is not an oxidation state: in a salt it's usually smaller, and in an alloy it also counts how the atoms share the space.", "Our own script averages the atoms' charges, and gives any maximum of the density on a bond between two like atoms of a non-metal or metalloid to those atoms.", "Electrons between the atoms, as in an electride, count as an atom's unless the density has a maximum there.", "The values leave out spin–orbit coupling."], "values": {"mean_charges_e": {"Ta": -0.16, "Nb": 0.07}, "mean_basin_volumes_Å3": {"Ta": 19.1, "Nb": 17.6}}, "structure": {"cell": {"a": 13.609, "b": 4.672, "c": 5.731, "beta": 98.17}, "sites": [["Ta", "2a", 0, 0, 0], ["Ta", "4i", 0.1992, 0, 0.3955], ["Nb", "2c", 0, 0, 0.5], ["Nb", "4i", 0.2008, 0, 0.8951], ["Nb", "4i", 0.4001, 0, 0.2993], ["Nb", "4i", 0.3996, 0, 0.7988]], "relaxed_in": "r²SCAN", "starting_structure": "a calculated one from the Alexandria database"}, "ground_state": {"method": "r²SCAN", "program": "our DFT code", "energy_above_hull_meV_per_atom": 5, "magnetic_order": "none"}, "run_times": {"this_property": ["Our DFT code, r²SCAN single point with Bader charges (10 atoms, 576 k-points): 17 s on 16 vCPUs (AMD EPYC)."]}}